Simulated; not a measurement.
{"formula": "La10Bi8O27", "space_group": "P1", "property": "band gap", "method": {"name": "HSE06, without phonons or spin–orbit coupling, but for the values that name the coupling", "program": "dft", "known_error": "In our tests on 150 semiconductors to which it gave 1 to 4 eV, HSE06 missed the measured gap by 0.3 eV on average, and was up to about 1 eV too narrow in ionic ones."}, "notes": ["The change that spin–orbit coupling makes to the gap is from HSE06 made self-consistent with it.", "HSE06's band edges weren't searched for again with the coupling, so its gap with that may really be narrower.", "In our tests on 16 gaps under 4 eV, HSE06 with the coupling was 0.2 eV narrower than measured on average, and it can be 1 eV narrower in an ionic crystal.", "Coordinates of k are in the reciprocal axes of the conventional cell."], "caution": "The crystal's structure or ground state is in some doubt; see the notes after the results.", "values": {"band_gap_eV": 2.22, "gap_type": "direct", "valence_top_at": "zone-boundary point k = (0, 0.5, 0.5)", "conduction_bottom_at": "zone-boundary point k = (0, 0.5, 0.5)", "least_direct_gap_eV": 2.22, "band_gap_with_spin_orbit_eV": 2.1, "least_direct_gap_with_spin_orbit_eV": 2.1}, "structure": {"cell": {"a": 8.222, "b": 10.399, "c": 10.429, "alpha": 70.92, "beta": 78.59, "gamma": 78.57}, "sites": [["La", "1a", 0, 0, 0], ["La", "1a", 0.0014, 0.6818, 0.3094], ["La", "1a", 0.1707, 0.6763, 0.6381], ["La", "1a", 0.1753, 0.3406, 0.9488], ["La", "1a", 0.3389, 0.6752, 0.9698], ["La", "1a", 0.497, 0.7013, 0.3037], ["La", "1a", 0.5022, 0.0086, 0.9674], ["La", "1a", 0.6756, 0.6463, 0.6429], ["La", "1a", 0.6785, 0.3342, 0.9497], ["La", "1a", 0.8353, 0.6769, 0.9687], ["Bi", "1a", 0.0075, 0.3419, 0.6424], ["Bi", "1a", 0.1725, 0.0029, 0.3022], ["Bi", "1a", 0.3326, 0.3637, 0.2845], ["Bi", "1a", 0.3371, 0.9797, 0.6652], ["Bi", "1a", 0.4979, 0.3438, 0.6406], ["Bi", "1a", 0.6719, 0.0012, 0.3021], ["Bi", "1a", 0.8397, 0.3643, 0.2864], ["Bi", "1a", 0.8373, 0.9808, 0.6658], ["O", "1a", 0.0431, 0.7497, 0.075], ["O", "1a", 0.0712, 0.3894, 0.3207], ["O", "1a", 0.1142, 0.9199, 0.6191], ["O", "1a", 0.1307, 0.5862, 0.8797], ["O", "1a", 0.2032, 0.7845, 0.38], ["O", "1a", 0.2105, 0.0909, 0.081], ["O", "1a", 0.2249, 0.3947, 0.698], ["O", "1a", 0.2651, 0.9378, 0.8766], ["O", "1a", 0.3168, 0.5698, 0.2473], ["O", "1a", 0.3748, 0.3883, 0.0794], ["O", "1a", 0.41, 0.7677, 0.7074], ["O", "1a", 0.4487, 0.9499, 0.2537], ["O", "1a", 0.4641, 0.5655, 0.5521], ["O", "1a", 0.4678, 0.2662, 0.8583], ["O", "1a", 0.5419, 0.7694, 0.0549], ["O", "1a", 0.5602, 0.0284, 0.7241], ["O", "1a", 0.6341, 0.57, 0.893], ["O", "1a", 0.6997, 0.0894, 0.085], ["O", "1a", 0.7083, 0.7828, 0.3913], ["O", "1a", 0.7279, 0.3929, 0.6945], ["O", "1a", 0.7726, 0.5709, 0.2477], ["O", "1a", 0.8247, 0.9386, 0.8773], ["O", "1a", 0.8486, 0.7691, 0.7063], ["O", "1a", 0.8874, 0.385, 0.0819], ["O", "1a", 0.9471, 0.9462, 0.2503], ["O", "1a", 0.9696, 0.2532, 0.8624], ["O", "1a", 0.9745, 0.5599, 0.5581]], "relaxed_in": "r²SCAN", "starting_structure": "a calculated one from the Materials Project"}, "ground_state": {"method": "r²SCAN", "program": "dft", "energy_above_hull_meV_per_atom": 3, "band_gap_eV": 1.64, "band_gap_with_spin_orbit_eV": 1.52, "magnetic_order": "none"}, "notes_on_the_results": {"notes": ["The valence bands are as high at the zone-boundary point k = (0, 0, 0.5), to within 0.01 eV.", "The remaining notes are on the crystal's structure and ground state.", "The ground state's band edges weren't searched for again with spin–orbit coupling, so its gap with that may be too wide."]}, "run_times": {"this_property": ["HSE06 single point with band energies, 2 runs (45 atoms): 81 s (8 k-points, bands at 1 k-point) and 1.8 min (12 k-points, bands at 6 k-points) on 32 vCPUs.", "HSE06+SOC single point with band energies (45 atoms, 8 k-points, bands at 1 k-point): 35 min on 32 vCPUs (Intel Xeon).", "Together these used 20 vCPU-hours."]}}